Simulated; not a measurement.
{"formula": "MnAlGe", "space_group": "P4/nmm", "property": "vacancy", "of": {"defect": "Al vacancy", "charge": 0}, "method": {"name": "r²SCAN supercell, relaxed in a fixed cell", "program": "dft", "known_error": "In 25 pure metals the vacancy's energy was 0.3 eV from the measured one on average and up to 1.1 eV off; no alloy or metallic compound was checked, and of magnetic compounds only two oxides, whose O vacancies were 0.3 and 0.9 eV too high."}, "notes": ["It is in a ferromagnetic supercell of 48 atoms that repeats every 9.8 Å.", "In the compound the chemical potential of Al is at most its element's, and wherever it is lower, the vacancy costs less by as much.", "The remaining notes are on the crystal's structure and ground state.", "r²SCAN can give a metal moments that are too large, or that the real one lacks, and can choose the wrong order."], "values": {"formation_energy_with_its_atom_put_in_its_element_eV": 1.41, "the_same_with_no_atom_moved_eV": 1.61, "element_as": "fcc Al (space group Fm-3m)", "change_of_net_moment_muB": -0.1}, "structure": {"origin_choice": 2, "cell": {"a": 3.859, "c": 5.981}, "sites": [["Mn", "2a", 0.75, 0.25, 0], ["Al", "2c", 0.25, 0.25, 0.2997], ["Ge", "2c", 0.25, 0.25, 0.7182]], "relaxed_in": "r²SCAN", "starting_structure": "a measured one from the Crystallography Open Database"}, "ground_state": {"method": "r²SCAN", "program": "dft", "energy_above_hull_meV_per_atom": 20, "magnetic_order": "ferromagnetic"}, "notes_on_the_results": {"notes": ["Relaxing moves the nearest atoms: 5 Ge by between 0.12 Å inwards and 0.07 Å outwards; 4 Mn by 0.02 Å outwards on average.", "A learned potential (PET-OMat) gave DFT its first guess, and found no other low minimum by pushing the atoms around this vacancy."]}, "run_times": {"this_property": ["The learned potential PET-OMat, relaxations of a supercell with a vacancy (47 atoms, 1 defect position): 29 s on 16 vCPUs (AMD EPYC).", "r²SCAN relaxation in a fixed cell, 2 runs (3×3×3 k-mesh, spin-polarised): 66 s (47 atoms, 6 steps) and 89 s (48 atoms, 4 steps) on 16 vCPUs.", "r²SCAN single point, 3 runs (spin-polarised): from 8 s (6 atoms, 216 k-points) to 2.1 min (47 atoms, 3×3×3 k-mesh) on 4 vCPUs, summing to 2.6 min.", "r²SCAN single point (47 atoms, 192 k-points, spin-polarised): 2.4 min on 16 vCPUs (AMD EPYC).", "Together these used 98 vCPU-minutes.", "Its runs, timed or not, include those on the perfect crystal, but not any shared ones behind its element's energy."]}}